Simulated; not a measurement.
{"formula": "HfZrCo2H6", "space_group": "Amm2", "property": "band gap", "method": {"name": "HSE06, without phonons or spin–orbit coupling", "program": "dft", "known_error": "In our tests HSE06 closed several narrow gaps, of up to 0.3 eV, and an optical one of 0.75 eV. A zero can also be false where the real crystal has a lower symmetry."}, "notes": ["The run keeps the crystal's symmetry, so it could miss a gap that needs orbitals or charges to order.", "The remaining notes are on the crystal's structure and ground state.", "r²SCAN can give a metal moments that are too large, or that the real one lacks, and can choose the wrong order."], "values": {"band_gap_eV": 0.0}, "structure": {"cell": {"a": 4.332, "b": 3.458, "c": 10.465}, "sites": [["Hf", "2a", 0, 0, 0], ["Zr", "2b", 0.5, 0, 0.2647], ["Co", "2a", 0, 0, 0.7068], ["Co", "2b", 0.5, 0, 0.5565], ["H", "2a", 0, 0, 0.2053], ["H", "2b", 0.5, 0, 0.0553], ["H", "4c", 0.2457, 0, 0.443], ["H", "4c", 0.2481, 0, 0.8232]], "relaxed_in": "r²SCAN", "starting_structure": "a calculated one, made by putting other elements into a structure from the Materials Project or the Crystallography Open Database and relaxing it with the learned potential PET-OMat"}, "ground_state": {"method": "r²SCAN", "program": "dft", "energy_above_hull_meV_per_atom": 0, "band_gap_eV": 0.0, "band_gap_with_spin_orbit_eV": 0.0, "magnetic_order": "antiferromagnetic"}, "run_times": {"this_property": ["HSE06 single point with band energies, 2 runs (20 atoms, 96 k-points, bands at 13 k-points, spin-polarised): 44 s to 2.4 min each on 16 vCPUs.", "PBEsol+U single point, 4 runs (20 atoms, 18 k-points, spin-polarised): 12 to 15 s each on 4 vCPUs (Intel Xeon), summing to 51 s.", "PBEsol+U search for the lowest filling of the orbitals (20 atoms, 18 k-points, spin-polarised, light settings): 85 s on 4 vCPUs (Intel Xeon).", "Together these used 59 vCPU-minutes."]}}